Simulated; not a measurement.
{"formula": "C6H9FO4", "space_group": "P2_12_12_1", "property": "relaxed structure and formation energy", "method": {"name": "r²SCAN+rVV10", "program": "dft", "known_error": "On molecular and organic crystals with hydrogen in our tests, none with a Hubbard U, it put 14 formation energies 0.1 eV per atom below their measured enthalpies, and made volumes 5% too small, on average. Its competing phases and elements may have used any of our builds. Put on one zero, their energies agreed within 0.13 meV per atom in nine of ten, but about one magnetic run in fifty ended in another state."}, "notes": ["The hull is built from a list of measured and predicted phases of these elements, in the same method. Most of those were relaxed by a learned potential and then loosely by DFT, which in a few left the potential's cell as it was.", "The formation energy leaves out zero-point energy, which matters with so much hydrogen.", "The cohesive energy is relative to free atoms, and not to free molecules.", "An organic compound can lie far above the hull and still keep, since its bonds change only over high barriers.", "The groups are judged by their atoms' distances, and leave out bonds to metals.", "A label such as C1 counts that element's sites, in the structure's order.", "The formation energy is relative to graphite, H₂ molecules, O₂ molecules and F₂ molecules.", "Our list of phases has no other structure of this formula, so none was compared.", "In a crystal of molecules, the gap in r²SCAN+rVV10 was typically 35 to 45% narrower than by G₀W₀ in our tests."], "values": {"formation_energy_eV_per_atom": -0.595, "energy_above_hull_meV_per_atom": 226, "cohesive_energy_eV_per_atom": 4.57, "band_gap_eV": 4.63, "gap_is_direct": true, "least_direct_gap_eV": 4.63, "density_g_per_cm3": 1.61, "volume_Å3_per_atom": 8.46, "magnetic_order": "none", "covalent_groups_of_non_metals_per_formula_unit": {"C6H9FO4": 1}, "dimensions_of_bonding": 0, "is_polar": false, "nearest_neighbours_Å": {"H–O": 0.98, "C–H": 1.09, "C–O": 1.21, "C–F": 1.42}, "neighbours": {"C1 and C2": "1 H at 1.09 Å, 1 O at 1.39 to 1.46 Å and 2 C at 1.50 to 1.53 Å", "C3": "3 H at 1.09 Å and 1 C at 1.49 Å", "C4": "2 O at 1.21 and 1.33 Å (123° apart) and 1 C at 1.53 Å", "C5": "1 F at 1.42 Å and 3 C (1 at 1.49 and 2 at 1.53 Å)", "C6": "2 H at 1.09 and 1.10 Å (108° apart), 1 O at 1.42 Å and 1 C at 1.50 Å (O–C–C 113°)", "H1, H2, H3, H5, H6, H8 and H9": "1 C at 1.09 to 1.10 Å", "H4": "1 O at 0.99 Å, facing 1 O at 1.70 Å (O–H···O 162°)", "H7": "1 O at 0.98 Å, facing 1 O at 1.78 Å (O–H···O 166°)", "O1 and O3": "1 H at 0.98 to 0.99 Å and 1 C at 1.39 to 1.42 Å", "O2": "2 C at 1.33 and 1.46 Å (111° apart)", "O4": "1 C at 1.21 Å", "F": "1 C at 1.42 Å"}, "lowest_mixture_of_other_formulas": [{"formula": "H2O", "space_group": "R-3", "share_of_atoms": 0.45, "formation_energy_eV_per_atom": -1.067, "structure_is_from": "the Materials Project"}, {"formula": "C", "share_of_atoms": 0.3}, {"formula": "(H3O)F", "space_group": "Pnma", "share_of_atoms": 0.25, "formation_energy_eV_per_atom": -1.363, "structure_is_from": "the Materials Project"}], "energy_above_that_mixture_meV_per_atom": 226}, "measured": ["Measured at 150 K: a = 7.357 Å, b = 8.286 Å and c = 11.789 Å (Parker et al., Acta Crystallographica E, 2006; COD 2208540). The relaxed volume is 5.9% smaller. In the measured cell, the relaxed fractional coordinates put every atom but H within 0.15 Å of its measured place, and every H within 0.23 Å. A measured place of H is often rough, above all where it was found with X-rays, which hardly see H and put it too near the atom that it is bonded to.", "Measured: volume 8.98 Å³/atom (150 K, diffraction)."], "structure": {"cell": {"a": 7.255, "b": 8.141, "c": 11.455}, "sites": [["C", "4a", 0.0442, 0.0714, 0.0793], ["C", "4a", 0.0416, 0.6427, 0.3093], ["C", "4a", 0.1686, 0.4481, 0.6945], ["C", "4a", 0.195, 0.3993, 0.3703], ["C", "4a", 0.2314, 0.5621, 0.308], ["C", "4a", 0.2494, 0.0472, 0.0861], ["H", "4a", -0.008, 0.6461, 0.4967], ["H", "4a", 0.0352, 0.0991, 0.2667], ["H", "4a", 0.0395, 0.5155, 0.7046], ["H", "4a", 0.1024, 0.8614, 0.3743], ["H", "4a", 0.1375, 0.3252, 0.6622], ["H", "4a", 0.1881, 0.8367, 0.6131], ["H", "4a", 0.2213, 0.1025, 0.4504], ["H", "4a", 0.2204, 0.0444, 0.6536], ["H", "4a", 0.2555, 0.5114, 0.631], ["O", "4a", 0.0422, 0.8135, 0.3049], ["O", "4a", 0.0443, 0.4113, 0.4361], ["O", "4a", 0.1709, 0.9976, 0.4779], ["O", "4a", 0.2106, 0.7231, 0.8673], ["F", "4a", 0.1599, 0.3488, 0.8899]], "relaxed_in": "r²SCAN+rVV10", "before_relaxation": {"source": "a measured one from the Crystallography Open Database", "space_group": "P2_12_12_1", "cell": {"a": 7.357, "b": 8.286, "c": 11.789}, "sites": [["C", "4a", 0.0348, 0.0725, 0.0778], ["C", "4a", 0.0453, 0.6394, 0.3119], ["C", "4a", 0.1703, 0.449, 0.6979], ["C", "4a", 0.1997, 0.4018, 0.3706], ["C", "4a", 0.2339, 0.5627, 0.3094], ["C", "4a", 0.2384, 0.048, 0.0807], ["H", "4a", 0.0003, 0.6418, 0.4867], ["H", "4a", 0.0219, 0.096, 0.2517], ["H", "4a", 0.0568, 0.5094, 0.71], ["H", "4a", 0.1007, 0.851, 0.3589], ["H", "4a", 0.1448, 0.3409, 0.6721], ["H", "4a", 0.2087, 0.8498, 0.6029], ["H", "4a", 0.2297, 0.0866, 0.4597], ["H", "4a", 0.2343, 0.0375, 0.6385], ["H", "4a", 0.2452, 0.5073, 0.6451], ["O", "4a", 0.045, 0.8096, 0.3064], ["O", "4a", 0.0515, 0.4143, 0.4358], ["O", "4a", 0.1884, 0.9934, 0.4732], ["O", "4a", 0.2097, 0.7181, 0.8664], ["F", "4a", 0.1567, 0.3499, 0.8869]]}}, "notes_on_the_results": {"notes": ["DFT reaches this structure both by itself and after a learned potential has taken the relaxation's first steps. No distortion of lower symmetry was looked for, except any that an order of spins or orbitals brings, so the crystal may be unstable against one.", "Its volume ends 6% smaller than in the measured structure from which it began. The calculation leaves out thermal and zero-point expansion.", "The strongest bonds, judged by their lengths, form separate C₆H₉O₄F groups, and the shortest contact between those is H–O at 1.70 Å. Between atoms other than H it is O–O at 2.65 Å.", "No moments survive from a start with parallel spins.", "The band gap is direct, at Γ."]}, "run_times": {"relaxation_and_ground_state": ["The learned potential PET-MAD, first guess at the structure, which DFT may not use (80 atoms): 41 s on 4 vCPUs (AMD EPYC).", "r²SCAN+rVV10 single point, 2 runs (80 atoms, 18 k-points, spin-polarised): 42 to 55 s each on 16 vCPUs (Intel Xeon).", "r²SCAN+rVV10 relaxation, 4 runs (80 atoms): from 20 s (72 k-points, 2 steps) to 1.8 min (18 k-points, 14 steps) on 16 vCPUs, summing to 3.6 min.", "r²SCAN+rVV10 single point with band energies, 2 runs (80 atoms, 18 k-points): 16 s (bands at 14 k-points) and 2.7 min (bands at 60 k-points) on 16 vCPUs.", "Together these used 2.2 vCPU-hours."]}}